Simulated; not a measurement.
{"formula": "ZnSnP2", "space_group": "I-42d", "property": "relaxed structure and ground state", "method": {"name": "optB88-vdW", "program": "VASP 6.6.1", "in_general": "The crystal is relaxed with density functional theory in VASP, a plane-wave PAW code, using optB88-vdW, a nonlocal van der Waals functional, with spin. DFT starts from a learned potential's guess (PET-MAD or PET-OMat) where that lies near the starting structure, and from the starting structure too where the guess goes far. A few collinear magnetic orders are tried wherever a moment survives, and the relaxation keeps the starting symmetry unless such an order lowers it. All this is at 0 K, for perfectly ordered crystals, without zero-point energy, spin–orbit coupling or a Hubbard U. VASP gives the energies, forces and stresses, and our own optimiser moves the atoms and the cell, with the stress corrected for the finite cutoff."}, "structure": {"cell": {"a": 5.697, "c": 11.429}, "sites": [["Zn", "4a", 0, 0, 0], ["Sn", "4b", 0, 0, 0.5], ["P", "8d", 0.227, 0.25, 0.125]], "relaxed_in": "optB88-vdW", "starting_structure": "a calculated one from the Materials Project", "before_relaxation": {"space_group": "I-42d", "cell": {"a": 5.648, "c": 11.324}, "sites": [["Zn", "4a", 0, 0, 0], ["Sn", "4b", 0, 0, 0.5], ["P", "8d", 0.2286, 0.25, 0.125]]}}, "values": {"volume_Å3_per_atom": 23.18, "density_g_per_cm3": 4.41, "formation_energy_eV_per_atom": -0.219, "band_gap_eV": 0.59, "least_direct_gap_eV": 0.59, "magnetic_order": "none"}, "notes_on_the_results": {"notes": ["Relaxed ZnSnP₂: space group I-42d, 8 atoms in the primitive cell, 23.18 Å³ per atom, 4.41 g/cm³", "Neighbours: Zn has 4 P at 2.40 Å [ZnP₄ tetrahedron]. Sn has 4 P at 2.55 Å [SnP₄ tetrahedron]. P has 2 Zn at 2.40 Å and 2 Sn at 2.55 Å.", "Formation energy: −0.219 eV per atom, from hcp Zn (space group P6_3/mmc), grey Sn (space group Fd-3m) and black P (space group Cmce; measured enthalpies start from red P or else from white P, which lies higher).", "Magnetism: no moments survive from a start with parallel spins.", "Band gap (optB88-vdW): 0.59 eV, direct, at Γ."]}, "run_times": {"this_calculation": ["VASP, optB88-vdW single point, 3 runs (8 atoms): from 39 s (32 k-points, spin-polarised, light settings) to 49 s (128 k-points) on 16 vCPUs (AMD EPYC), summing to 2.1 min.", "The learned potential PET-OMat, finite-difference Hessian to precondition DFT's relaxation (8 atoms): 12 s on 4 vCPUs (AMD EPYC).", "VASP, optB88-vdW relaxation (8 atoms, 75 k-points, 3 steps): 61 s on 16 vCPUs (AMD EPYC).", "VASP, optB88-vdW single point with band energies (8 atoms, 147 k-points, bands at 73 k-points): 1.9 min on 16 vCPUs (AMD EPYC).", "Together these used 81 vCPU-minutes."]}}